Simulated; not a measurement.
{"formula": "K3NdY2Se6", "space_group": "C2/m", "property": "refractive index and optical absorption", "method": {"name": "r²SCAN+rVV10 by independent particles, moved to HSE06's gap, without excitons, local fields, phonons or spin–orbit coupling", "program": "our DFT code", "known_error": "We have no test with 4f electrons held in the core, and in our tests on 54 other crystals with direct gaps over 1.2 eV, it missed the refractive index measured below the gap by 3% on average."}, "notes": ["The 4f electrons of Nd are held in the core, so every transition from or to them is missing, and the real crystal can absorb light below these onsets.", "The onsets share the error of HSE06's gap. In our tests on six semiconductors with 4f electrons in the core, HSE06's gap was narrower than the measured one, mostly an edge of absorption, by 0.35 eV on average and by up to 0.6.", "Coordinates of k are in the reciprocal axes of the conventional cell.", "The remaining notes are on the crystal's structure and ground state.", "Nd is calculated as trivalent, with its 4f electrons held in the core, so their moment and levels are left out. Its PAW file is pslibrary's, regenerated with an added f projector that was set by agreement with VASP.", "The gap in r²SCAN+rVV10 is usually too narrow, but the 4f levels that are left out, above all Pr's and Tb's, can really lie inside a wide gap, and make the real one narrower still."], "structure": {"cell": {"a": 7.316, "b": 12.669, "c": 7.945, "beta": 107.89}, "sites": [["K", "2a", 0, 0, 0], ["K", "4g", 0, 0.335, 0], ["Nd", "2d", 0, 0.5, 0.5], ["Y", "4h", 0, 0.1669, 0.5], ["Se", "4i", 0.2289, 0, 0.7097], ["Se", "8j", 0.2407, 0.3295, 0.7103]], "relaxed_in": "r²SCAN+rVV10", "starting_structure": "a calculated one from the Alexandria database"}, "values": {"refractive_index_at_long_wavelengths": 2.27, "electronic_permittivity": 5.16, "refractive_index_at_589_nm": 2.42, "refractive_index_at_589_nm_by_polarisation": {"perpendicular to the ab plane": 2.3, "along b": 2.47, "along a": 2.47}, "birefringence_at_long_wavelengths": 0.123, "birefringence_at_589_nm": 0.169, "abbe_number": 11, "onset_of_direct_absorption_at_1_per_μm_eV": 3.44, "onset_above_band_gap_eV": 0.72, "onset_of_direct_absorption_at_10_per_μm_eV": 3.56, "direct_absorption_at_589_nm_per_μm": 0, "efficiency_of_an_ideal_solar_cell_0.5_μm_thick_by_direct_absorption_percent": 1.3}, "ground_state": {"method": "r²SCAN+rVV10", "program": "our DFT code", "energy_above_hull_meV_per_atom": 3, "magnetic_order_without_4f_moments": "none"}, "notes_on_the_results": {"notes": ["Every transition is moved up by 0.52 eV, which makes the least direct gap 3.20 eV, as in HSE06. The band gap in HSE06 is 2.72 eV, and without phonons nothing is absorbed between the two.", "The transition across r²SCAN+rVV10's least direct gap, at a point near k = (0, 0.85, 0), is forbidden or nearly so: its Kane energy 2|p|²/m is under 0.01 eV. The first transition at that point whose mean Kane energy is 1 eV or more lies 0.43 eV higher.", "Some polarisation reaches 1 per μm at 3.43 eV, and at 3.52 eV all of them do, a spread of 0.08 eV. The first polarisation lies at 4° from a and the last nearly perpendicular to the ab plane, 84° apart.", "Up to 10 eV, the mean ε₂, smoothed by 0.1 eV, has peaks of 9.0 at 4.0 eV, 7.9 at 6.3 eV and 8.2 at 7.4 eV.", "Sunlight (AM1.5G) offers 3.8 mA/cm² above the band gap of 2.72 eV, of which a film 500 nm thick on a mirror, with no reflection at its front, absorbs 0.6 by direct transitions. With only the radiative loss of a perfect absorber with that gap, a film's efficiency would be 1.3%. With so indirect a gap a real film also absorbs with a phonon's help, as silicon does, and could be far more efficient."]}, "run_times": {"this_property": ["Our DFT code, HSE06 single point with band energies (12 atoms, 30 k-points, bands at 6 k-points): 3.9 min on 16 vCPUs (Intel Xeon).", "Our DFT code, r²SCAN+rVV10 single point with independent-particle optics (12 atoms, 60 k-points, 30-point k-mesh for the optics, 155 bands, k·p interpolation between the k-points): 2.3 min on 4 vCPUs (Intel Xeon).", "Our DFT code, r²SCAN+rVV10 single point with independent-particle optics (12 atoms, 60 k-points, 1 k-point for the optics, 42 empty bands): 51 s on 4 vCPUs (Intel Xeon).", "Together these used 75 vCPU-minutes."]}}